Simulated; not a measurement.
{"material": "amorphous SiO₂/largely crystalline HfO₂ with an oxide layer of 50% Ga and 50% Sc, at 3.6×10¹⁴ cations/cm²", "family": "thinner and thicker dipole layers between amorphous silica and largely crystalline hafnia", "design": {"dopant": "Sc", "codopant": "Ga", "share": 50, "cations": 4}, "added_cations_1e14_per_cm2": {"Ga": 1.81, "Sc": 1.81}, "method": "Learned potentials made this structure. NEP89 quenched the two films, and PET-MAD relaxed them, and then, with every mass set to 25 u, melted the middle of the stack at 5000 K, held it at 3200 K for 4.5 ps, cooled it to 1400 K in 9 ps and then to 100 K, and relaxed it. r²SCAN at 500 eV (PAW, Γ point, dipole correction) then relaxed it for up to 12 steps, towards 0.12 eV/Å. Atoms tagged 0 stayed where the potentials put them, and those tagged 2 moved as one body. The undoped stacks' and crystalline oxides' values were calculated beforehand in the DFT code, with the same PAW files. A threshold shift is the vacuum step of a blank, which is the same stack with a layer of HfO₂, less this stack's. The blank's layer has as many cations as this one. What HSE06 adds to the blank is taken from a blank with eight. No cell was tested for whether bonds still join the silica to the hafnia.", "check_against_measurements": "At this dose the method failed its check. With La, Al and Y, mean shifts from the blank were 0.165 V off, where predicting no shift gives 0.166, though the three came out in the measured order. From the stack with no layer, which wasn't the check's zero, they were 0.05 V off. The measured values were interpolated or scaled from other doses, and the other elements and quantities are unchecked at this one. No measured shift was compared for Ga. Measured with Sc alone, in other stacks: −0.05 V for a whole film of its oxide, with fixed charge taken out (Adachi et al., ECS Transactions 11(4), 157, 2007).", "limits": "There is no silicon channel, gate metal or fixed charge, and the layer was put at the interface by hand. The potentials have no explicit long-range electrostatics. PET-MAD's energies favour large dipoles more than r²SCAN's do, so it probably exaggerates differences between layers. The slab's free faces can set its gap. The melt's height is fixed by an assumed volume for each oxide, which the added thickness mostly repeats.", "note": "This is one small glass. Its step scatters from glass to glass by 0.6 to 1.2 V, depending on the layer, so only the mean of many is a prediction. A state's shares are as the DFT code divides it among the atoms, and another division would give other shares.", "zero_of_the_shifts": "The blank only adds HfO₂ to HfO₂, which should shift nothing, yet its vacuum step lies 0.21 ± 0.05 V from that of the stack with no layer, for an unknown cause. So the zero of these shifts is unsure by about that much, and those from the blank were mostly more negative than the measured ones. This layer's mean shift is negative from the blank and positive from the stack with no layer, so the calculation doesn't show which way it moves a threshold.", "threshold_shift_of_all_cells_V": {"mean": -0.055, "standard_error": 0.077, "cells": 127, "mean_from_the_stack_with_no_layer": 0.153}, "r2SCAN": {"vacuum_step_hafnia_less_silica_eV": 0.431, "slab_gap_eV": 3.365, "highest_filled_state_shares": {"O": 0.94, "Si": 0.01, "Hf": 0.05, "Sc": 0.0, "Ga": 0.0}, "lowest_empty_state_shares": {"O": 0.65, "Si": 0.33, "Hf": 0.0, "Sc": 0.0, "Ga": 0.01}, "threshold_shift_V": -1.116, "largest_force_left_eV_per_angstrom": 0.061, "dopants": {"Ga": {"effective_coordination_number": 3.44, "oxygen_bond_angstrom": 1.81, "share_of_its_oxygens_on_Si": 0.5, "share_of_its_oxygens_on_Hf": 0.5}, "Sc": {"effective_coordination_number": 5.07, "oxygen_bond_angstrom": 2.143, "share_of_its_oxygens_on_Si": 0.33, "share_of_its_oxygens_on_Hf": 0.78}}, "Si_O_Si_bridges": 41, "oxygens_on_one_Si": 13, "O_O_bonds": 0}, "structure_from_the_learned_potentials": {"cell_angstrom": [10.5, 10.5, 28.0], "elements": "O O O Si O Si Si Si O O O O O O Si O Si Si O O O O O O Si O Si O O Si Si Si O Si O O O Si Si O O O O O O O O Si O O O Si O Si O O O O O O Si O Si O Si O Si O Si O Si O O O O O O O Hf O O O O O O Hf Hf Hf O Hf O Hf O O Hf O O O O O O O O O O Hf O O Hf O O O O Hf O Hf Hf O O O O Hf O Hf O O Hf O O O Hf Hf O O Hf Hf Hf Hf O Hf Hf O O Hf Sc O O Ga Ga O O O O Sc", "tags": "1010001111111110011110001100010101011111001110111010111000000010011100001121121121221222111112221212112112221122111122222121122111112122222122211111111111", "positions_angstrom": [[6.301, 7.376, 11.709], [4.009, 0.845, 5.944], [9.29, 2.883, 13.237], [4.506, 9.771, 6.058], [3.148, 3.468, 6.411], [2.521, 4.906, 7.007], [3.396, 5.132, 9.971], [8.46, 3.023, 9.271], [3.052, 8.956, 12.919], [8.617, 8.943, 15.869], [6.96, 2.887, 14.27], [9.662, 0.422, 12.045], [1.882, 5.11, 10.505], [8.248, 8.898, 13.02], [3.814, 10.179, 13.67], [4.399, 2.02, 8.304], [7.486, 9.611, 6.25], [1.797, 2.032, 13.548], [0.815, 1.152, 14.536], [1.014, 2.165, 12.075], [7.322, 0.097, 11.175], [7.993, 0.663, 6.109], [10.472, 0.589, 6.493], [8.596, 8.468, 5.836], [5.738, 0.112, 11.318], [4.658, 3.848, 15.323], [9.773, 7.464, 6.392], [3.448, 8.718, 5.347], [9.188, 4.302, 8.521], [9.921, 2.035, 11.941], [3.411, 1.947, 7.006], [5.804, 2.731, 15.4], [0.634, 7.739, 5.502], [8.456, 2.35, 14.576], [2.069, 1.305, 7.664], [1.73, 6.733, 12.538], [10.075, 5.582, 11.679], [8.612, 9.732, 11.676], [2.072, 7.855, 13.638], [6.8, 3.073, 9.334], [2.666, 6.396, 6.299], [0.243, 10.16, 8.889], [9.096, 8.856, 10.389], [4.404, 3.889, 10.275], [10.473, 5.045, 14.863], [9.349, 5.873, 6.319], [5.296, 9.353, 10.23], [0.946, 6.262, 11.216], [0.815, 7.584, 10.218], [8.902, 1.745, 8.387], [3.129, 1.099, 13.356], [9.834, 4.478, 7.032], [3.997, 6.498, 10.663], [5.215, 2.653, 9.589], [9.152, 2.744, 10.705], [1.863, 9.152, 7.188], [10.144, 7.732, 7.968], [6.03, 9.548, 5.477], [9.42, 3.087, 6.227], [0.948, 4.583, 7.181], [9.185, 1.55, 6.787], [3.348, 5.159, 8.365], [5.277, 7.438, 10.566], [7.209, 9.273, 7.813], [2.166, 7.961, 6.073], [5.285, 10.282, 12.831], [10.349, 8.59, 9.364], [5.165, 1.457, 10.695], [1.078, 0.036, 7.549], [4.611, 9.432, 7.656], [5.838, 8.989, 8.611], [5.655, 7.423, 8.999], [6.056, 9.435, 16.913], [3.194, 5.84, 16.981], [1.684, 4.306, 22.6], [2.996, 0.642, 18.681], [6.08, 8.048, 14.574], [4.123, 0.797, 22.65], [7.347, 2.485, 18.568], [0.501, 4.34, 18.984], [1.719, 2.559, 20.644], [0.745, 7.782, 18.932], [1.683, 0.806, 22.597], [6.936, 7.8, 22.601], [0.591, 0.898, 18.98], [5.561, 4.3, 21.127], [0.312, 4.302, 21.125], [8.229, 6.049, 22.225], [3.125, 4.213, 18.907], [4.404, 0.336, 17.248], [2.806, 7.042, 14.829], [4.588, 4.324, 17.386], [8.458, 4.097, 18.472], [4.126, 4.299, 22.651], [5.56, 0.798, 21.128], [9.374, 0.802, 22.653], [8.221, 0.737, 18.264], [1.721, 9.55, 20.643], [8.469, 7.992, 18.65], [9.376, 4.301, 22.65], [8.562, 6.1, 16.942], [0.607, 6.165, 16.988], [9.692, 2.553, 20.835], [9.031, 2.894, 15.954], [7.867, 5.699, 13.608], [8.227, 9.548, 22.226], [9.697, 9.554, 20.837], [4.444, 2.548, 20.837], [7.166, 9.563, 18.616], [0.475, 9.471, 16.793], [6.971, 6.051, 20.641], [9.695, 6.051, 20.831], [3.346, 8.929, 17.546], [9.859, 4.416, 16.979], [5.957, 7.797, 19.076], [1.843, 5.8, 18.553], [8.226, 2.55, 22.228], [4.446, 9.548, 20.835], [6.972, 9.545, 20.644], [6.935, 4.303, 22.598], [1.685, 7.799, 22.594], [9.772, 7.712, 17.211], [1.722, 6.047, 20.638], [6.864, 9.774, 15.118], [0.702, 8.622, 14.082], [4.446, 6.048, 20.834], [0.31, 0.804, 21.127], [3.752, 2.328, 17.23], [3.993, 9.77, 15.216], [5.886, 4.36, 19.021], [1.636, 9.682, 18.516], [2.033, 2.514, 18.454], [9.377, 7.799, 22.647], [5.707, 0.718, 18.885], [0.312, 7.8, 21.122], [5.564, 7.798, 21.128], [2.976, 6.048, 22.223], [2.976, 2.55, 22.226], [4.126, 7.798, 22.651], [7.073, 6.125, 18.445], [2.977, 9.547, 22.225], [6.969, 2.549, 20.645], [6.932, 0.799, 22.598], [10.254, 10.055, 15.012], [1.946, 4.916, 15.287], [1.292, 3.54, 16.791], [5.687, 6.115, 17.021], [9.516, 5.118, 13.349], [7.19, 7.283, 13.319], [8.442, 0.705, 14.61], [6.363, 3.054, 16.918], [2.171, 3.503, 13.987], [5.648, 1.091, 15.513], [4.283, 7.597, 16.222]]}, "structure_after_r2SCAN": {"cell_angstrom": [10.5, 10.5, 28.0], "elements": "O O O Si O Si Si Si O O O O O O Si O Si Si O O O O O O Si O Si O O Si Si Si O Si O O O Si Si O O O O O O O O Si O O O Si O Si O O O O O O Si O Si O Si O Si O Si O Si O O O O O O O Hf O O O O O O Hf Hf Hf O Hf O Hf O O Hf O O O O O O O O O O Hf O O Hf O O O O Hf O Hf Hf O O O O Hf O Hf O O Hf O O O Hf Hf O O Hf Hf Hf Hf O Hf Hf O O Hf Sc O O Ga Ga O O O O Sc", "tags": "1010001111111110011110001100010101011111001110111010111000000010011100001121121121221222111112221212112112221122111122222121122111112122222122211111111111", "positions_angstrom": [[6.374, 7.391, 11.695], [4.009, 0.845, 5.944], [9.514, 3.092, 13.132], [4.506, 9.771, 6.058], [3.148, 3.468, 6.411], [2.521, 4.906, 7.007], [3.426, 5.148, 9.975], [8.451, 3.034, 9.252], [3.191, 9.183, 12.739], [8.822, 9.205, 15.692], [7.165, 3.143, 14.083], [9.755, 0.552, 11.978], [1.917, 5.153, 10.505], [8.231, 9.11, 12.961], [3.947, 10.406, 13.517], [4.399, 2.02, 8.304], [7.486, 9.611, 6.25], [1.984, 2.25, 13.305], [1.034, 1.382, 14.325], [1.138, 2.293, 11.854], [7.438, 0.191, 10.983], [7.993, 0.663, 6.109], [10.472, 0.589, 6.493], [8.596, 8.468, 5.836], [5.866, 0.175, 11.235], [4.838, 4.13, 15.097], [9.773, 7.464, 6.392], [3.448, 8.718, 5.347], [9.188, 4.302, 8.521], [10.041, 2.168, 11.855], [3.411, 1.947, 7.006], [5.977, 3.002, 15.188], [0.634, 7.739, 5.502], [8.64, 2.605, 14.46], [2.069, 1.305, 7.664], [1.84, 6.914, 12.441], [10.126, 5.782, 11.576], [8.701, 9.865, 11.61], [2.22, 8.085, 13.486], [6.801, 3.107, 9.263], [2.666, 6.396, 6.299], [0.243, 10.16, 8.889], [9.194, 8.854, 10.431], [4.434, 3.909, 10.253], [10.712, 5.284, 14.702], [9.349, 5.873, 6.319], [5.376, 9.388, 10.213], [1.043, 6.378, 11.159], [0.971, 7.652, 10.104], [8.902, 1.745, 8.387], [3.323, 1.326, 13.09], [9.834, 4.478, 7.032], [4.051, 6.496, 10.672], [5.231, 2.682, 9.557], [9.15, 2.81, 10.673], [1.863, 9.152, 7.188], [10.144, 7.732, 7.968], [6.03, 9.548, 5.477], [9.42, 3.087, 6.227], [0.948, 4.583, 7.181], [9.185, 1.55, 6.787], [3.348, 5.159, 8.365], [5.329, 7.431, 10.578], [7.209, 9.273, 7.813], [2.166, 7.961, 6.073], [5.476, 10.41, 12.77], [10.393, 8.599, 9.353], [5.22, 1.49, 10.644], [1.078, 0.036, 7.549], [4.611, 9.432, 7.656], [5.838, 8.989, 8.611], [5.655, 7.423, 8.999], [6.271, 9.754, 16.713], [3.445, 6.135, 16.772], [1.951, 4.628, 22.384], [3.252, 0.95, 18.504], [6.171, 8.271, 14.518], [4.39, 1.119, 22.434], [7.583, 2.776, 18.347], [0.765, 4.667, 18.758], [1.986, 2.882, 20.428], [0.99, 8.091, 18.721], [1.95, 1.128, 22.381], [7.203, 8.123, 22.385], [0.85, 1.227, 18.75], [5.828, 4.623, 20.911], [0.58, 4.625, 20.909], [8.496, 6.372, 22.009], [3.38, 4.53, 18.696], [4.634, 0.636, 17.067], [3.015, 7.305, 14.644], [4.831, 4.623, 17.192], [8.718, 4.356, 18.276], [4.393, 4.621, 22.435], [5.827, 1.121, 20.912], [9.641, 1.124, 22.437], [8.47, 1.039, 18.032], [1.988, 9.873, 20.427], [8.715, 8.304, 18.463], [9.644, 4.623, 22.434], [8.818, 6.388, 16.781], [0.861, 6.471, 16.779], [9.959, 2.876, 20.619], [9.242, 3.176, 15.806], [8.03, 5.893, 13.619], [8.494, 9.871, 22.01], [9.964, 9.876, 20.621], [4.711, 2.871, 20.621], [7.416, 9.875, 18.403], [0.707, 9.771, 16.608], [7.238, 6.374, 20.426], [9.962, 6.374, 20.616], [3.585, 9.215, 17.396], [10.115, 4.71, 16.81], [6.192, 8.113, 18.847], [2.1, 6.128, 18.342], [8.493, 2.873, 22.012], [4.713, 9.87, 20.619], [7.239, 9.868, 20.428], [7.202, 4.625, 22.382], [1.952, 8.122, 22.378], [10.02, 8.002, 17.038], [1.989, 6.37, 20.422], [7.056, 10.028, 14.916], [0.849, 8.858, 13.912], [4.713, 6.371, 20.619], [0.577, 1.127, 20.911], [3.998, 2.626, 17.036], [4.078, 10.068, 15.071], [6.144, 4.674, 18.798], [1.889, 9.993, 18.324], [2.289, 2.818, 18.26], [9.644, 8.121, 22.431], [5.964, 1.032, 18.677], [0.58, 8.123, 20.906], [5.831, 8.121, 20.912], [3.244, 6.37, 22.007], [3.243, 2.873, 22.01], [4.393, 8.12, 22.435], [7.307, 6.446, 18.242], [3.244, 9.87, 22.009], [7.236, 2.872, 20.429], [7.2, 1.122, 22.382], [10.454, 10.319, 14.865], [2.208, 5.13, 15.066], [1.558, 3.826, 16.568], [5.936, 6.406, 16.809], [9.662, 5.314, 13.268], [7.255, 7.425, 13.321], [8.632, 0.966, 14.482], [6.57, 3.331, 16.69], [2.344, 3.739, 13.686], [5.832, 1.358, 15.285], [4.509, 7.875, 16.059]]}, "run_times": ["melt and quench of 2 cells with the learned potential PET-MAD, 64 runs (154 atoms): 1,962 to 5,348 s each on 4 vCPUs (AMD EPYC, Intel Xeon).", "r²SCAN relaxation, 128 runs (154 atoms): 89 to 797 s each on 16 vCPUs (AMD EPYC, Intel Xeon).", "HSE06 single point, 4 runs (154 atoms): 390 to 873 s each on 16 vCPUs (AMD EPYC, Intel Xeon)."]}